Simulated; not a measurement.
{"formula": "Pt2GeSi", "space_group": "P2_1/m", "property": "orbital make-up of the electronic states", "method": {"name": "r²SCAN, with Löwdin's projections of the states", "program": "our DFT code", "known_error": "In our tests on 61 crystals, our DFT code and VASP agreed within 0.05 eV on a centre and 1 point on a share nine times in ten, but another choice of orbitals often changes a share by 10 to 60% of itself, and typically moves a centre by 0.1 eV, or by 0.3 for an early metal's d and 0.7 for a metal's p."}, "notes": ["Our DFT code projects the states on free atoms' orbitals, made orthogonal by Löwdin's method, and our own script averages over energy, so counts and shares are approximate.", "A shell's centre is the mean energy of the middle 80% of its filled states, over all its element's atoms, and its marks are the means around their 10% and 90% points. Its count includes its share of the bonds, so a formally empty shell has one too.", "Energies are from the Fermi level, and states are counted down to −12 eV, or −17 for Ge 4s, Ge 4p and Si 3p. A shell may have gaps between its marks, so its centre is a mean and needn't be a level. Weight in a distant band can pull a mark far out, and the centre too.", "Densities of states are of both spins, and are converged to about 5%, except beside narrow peaks and in dips. Those at the Fermi level are averaged over about 0.1 eV, so beside a steep edge they take in its tail.", "The rest of the states lies in shells that aren't named, such as most elements' outer s, or in no orbital, as between the atoms. Most metals' empty p shells aren't projected on, so their neighbours' counts and shares take in part of that weight.", "These states are calculated without spin–orbit coupling, which would split Pt 5d."], "values": {"filled_shells": {"Pt 5d": {"electrons_per_atom": 8.9, "centre_eV": -4.75, "lower_mark_eV": -7.2, "upper_mark_eV": -2.5}, "Ge 4s": {"electrons_per_atom": 1.5, "centre_eV": -9.51, "lower_mark_eV": -12.2, "upper_mark_eV": -2.7}, "Ge 4p": {"electrons_per_atom": 2.7, "centre_eV": -4.81, "lower_mark_eV": -8.8, "upper_mark_eV": -1.4}, "Si 3p": {"electrons_per_atom": 2.7, "centre_eV": -5.25, "lower_mark_eV": -8.8, "upper_mark_eV": -1.5}}, "states_at_the_fermi_level_per_eV_per_atom": 0.23, "mean_states_per_eV_per_atom_in_ranges_from_the_fermi_level": {"−1.5 to 0 eV": 0.22, "−0.3 to 0 eV": 0.22, "0 to 0.3 eV": 0.27, "0 to 1.5 eV": 0.35}, "shares_at_the_fermi_level_percent": {"Pt 5d": 41, "Ge 4p": 19, "Si 3p": 17, "Ge 4s": 8, "the rest": 14}, "states_at_the_fermi_level_per_eV_per_atom_of_its_element": {"Pt 5d": 0.19, "Ge 4s": 0.073, "Ge 4p": 0.18, "Si 3p": 0.16}}, "structure": {"cell": {"a": 5.687, "b": 3.652, "c": 6.077, "beta": 90.27}, "sites": [["Pt", "2e", -0.0016, 0.25, 0.1828], ["Pt", "2e", 0.4926, 0.25, 0.2914], ["Ge", "2e", 0.1843, 0.25, 0.586], ["Si", "2e", 0.6842, 0.25, 0.9186]], "relaxed_in": "r²SCAN", "starting_structure": "a calculated one from the Open Quantum Materials Database"}, "ground_state": {"method": "r²SCAN", "program": "our DFT code", "energy_above_hull_meV_per_atom": 9, "magnetic_order": "none"}, "notes_on_the_results": {"notes": ["Within 1.5 eV of the Fermi level the density of states, per eV and atom and averaged over about 0.1 eV, is highest (0.45) at the upper end of that range. Within 1.5 eV of the Fermi level it is lowest (0.18) at −1.20 eV."]}, "run_times": {"this_property": ["Our DFT code, r²SCAN single point with density of states (8 atoms, 360 k-points, 2,376-point k-mesh for the density of states): 24 s on 16 vCPUs (AMD EPYC)."]}}